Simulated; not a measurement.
{"formula": "Sr3CaHf4O12", "space_group": "Pm", "property": "point defect", "of": {"defect": "Sr on Ca's site"}, "method": {"name": "r²SCAN supercell at one k-point, searched from several starting structures in PBEsol, corrected for its size, and set against HSE06's band edges", "program": "VASP 6.6.1, with our DFT code for the band edges and the permittivity, and pydefect 0.10.1 for the correction"}, "notes": ["Charges from +2 to −2 were calculated, in a supercell of 80 atoms whose images lie 11.4 Å apart. There, at one mean-value k-point, away from Γ, VASP relaxed 17 defect structures with PBEsol, and then, with r²SCAN, the best at each charge that the defect held. A relaxation stops, often at its first step in the second functional, once it is predicted to gain under 4 meV more in the first or 8 meV in the second, and that gain is counted. One that runs out of steps may have up to 50 meV left. The size correction (after Kumagai and Oba) uses a static permittivity of 26 to 33 by axis.", "O₂ is taken as no richer than at 1000 K and 1 bar, and all else is at 0 K.", "An electron that might trap itself beside it wasn't sought. This Sr has no valence electron left to give once the defect's charge is 0, so at +2 the further holes are on the host's atoms. Only the nearest neighbours are listed, so longer bonds may be left out. HSE06 often makes so wide a gap too narrow, by a few tenths of an eV or, in the widest, by over 2 eV, so levels may lie further from one edge or both than is given, and one just inside the true gap may be missed. The edges' error also passes into the formation energies of charged states, and of those with a shallow or localised carrier.", "The remaining notes are on the crystal's structure and ground state.", "The gap in r²SCAN is typically 20 to 30% too narrow, by our tests."], "caution": "Some of these results are doubtful; see the notes after them.", "values": {"host_band_gap_eV": 5.91, "stable_charges": [0], "further_charges_may_be_stable": true, "transition_levels": [], "formation_energy_with_fermi_level_at_valence_band_top_eV": {"0": -0.14}, "formation_energy_with_fermi_level_in_mid_gap_eV": -0.14, "growth_for_these_energies": {"favours_the_defect": "most", "chemical_potentials_from_elements_at_0_K_eV": {"Sr": -0.51, "Ca": -0.52}, "in_equilibrium_with": ["the phases into which the crystal would decompose, in its place", "solid CaHfO₃ from the Materials Project", "solid SrHfO₃ from the Materials Project"]}}, "structure": {"cell": {"a": 5.718, "b": 8.121, "c": 5.782, "beta": 90.16}, "sites": [["Sr", "1a", 0, 0, 0], ["Sr", "1a", 0.4846, 0, 0.507], ["Sr", "1b", 0.4981, 0.5, 0.4436], ["Ca", "1b", 0.9856, 0.5, 0.9306], ["Hf", "2c", 0.4928, 0.2525, 0.9738], ["Hf", "2c", 0.9938, 0.2519, 0.4712], ["O", "1a", 0.5635, 0, 0.9655], ["O", "1a", 0.9202, 0, 0.4485], ["O", "1b", 0.0655, 0.5, 0.5124], ["O", "1b", 0.3994, 0.5, 0.9856], ["O", "2c", 0.2092, 0.2093, 0.757], ["O", "2c", 0.2846, 0.2158, 0.2631], ["O", "2c", 0.7085, 0.2872, 0.6882], ["O", "2c", 0.7877, 0.3009, 0.1794]], "relaxed_in": "r²SCAN", "starting_structure": "a calculated one from the Materials Project"}, "ground_state": {"method": "r²SCAN", "program": "our DFT code", "energy_above_hull_meV_per_atom": 8, "magnetic_order": "none"}, "notes_on_the_results": {"notes": ["Its formation energy is below zero at every Fermi level, so either the crystal takes up this defect in bulk, or a competing phase that would limit it isn't listed.", "Aligned by the mean electrostatic potential, HSE06's valence-band top lies 0.75 eV below r²SCAN's, and its conduction-band bottom 0.29 eV above r²SCAN's, whose gap is 4.87 eV with the supercell's settings. These values leave out spin–orbit coupling, which narrows the ground state's gap by 0.09 eV. Unless it is said below, a deep level stays put while those edges move, so its depth changes by that edge's shift.", "The charges' crossing (+2/0) lies 0.35 eV above the valence-band top.", "At a charge of 0, it has 8 O at 2.51 to 2.88 Å, where Ca had 8 O at 2.39 to 2.87 Å. At a charge of +2, it has 8 O at 2.39 to 2.97 Å, where Ca had 8 O at 2.39 to 2.87 Å, and one O atom has moved 1.0 Å off its site, and two O have formed a bond of 1.54 Å. At a charge of +1 the defect has the localised hole. 64% of its orbital is on one O, with 11% on another O nearby. The first O's 2 bonds to Hf, of 2.08 Å, lengthen by 0.11 Å, and its 3 bonds to Sr, of 2.54 to 2.88 Å, change by between −0.02 and +0.11 Å.", "These energies put the crystal 8 meV per atom above its competing phases of other formulas, which is within the functional's error, so it is taken as level with them, which narrows the chemical potentials' range or fixes them.", "The following capture's numbers are only for information, and aren't settled, since the energy of one of its two charges isn't. At a charge of +1 the defect can capture an electron from the conduction-band bottom, which frees 5.29 eV. The atoms then move, by 2.8 amu^½ Å in mass-weighted distance, and give 1.04 eV to phonons, so the emission peaks at 4.25 eV. Of that relaxation, 0.38 eV is the correction for the cell's size, mostly for the ions' polarisation beyond it. The motion and its forces are only those within the cell. By the forces that set off that motion, the phonons' mean energy is 50 meV, and so the Huang–Rhys factor is 21. That makes the band 0.54 eV wide at half its height in the cold, and 0.62 eV at 300 K. The two states' parabolas cross 4.3 eV up, which is the classical barrier to capture without light. Any error in HSE06's gap passes into these energies.", "A hole traps itself beside it by 0.62 eV, and in the perfect crystal by 0.63 eV, so the defect hardly binds it, and the energy and levels at a charge of +1 aren't counted. Whether a charge more positive than 0 is stable isn't known, since that turns on an energy that this method can't give.", "These numbers aren't settled, and are only for information. With the Fermi level at the valence-band top, the formation energy came out at −0.83 eV at a charge of +2 and −0.76 eV at +1. A localised carrier's energy is from an orbital of the distorted cell without it, and moves with its band edge from r²SCAN to HSE06. Counted from the valence-band top, the runs put the level (+2/+1) at 0.08 eV and the level (+1/0) at 0.62 eV."], "on_the_method": {"known_error": "This sort of defect wasn't checked systematically, but donors' levels deeper than 0.1 eV were 0.4 eV from measured ones on average, and anion vacancies' 0.6 eV; formation energies were 0.5 eV off for Schottky and Frenkel pairs, nearly all in halides, and a like calculation of neutral oxygen vacancies was 0.8 eV off."}}, "run_times": {"this_property": ["Our DFT code, r²SCAN single point (20 atoms, 36 k-points): 29 s on 4 vCPUs (Intel Xeon).", "Our DFT code, HSE06 single point with band energies (20 atoms, 24 k-points, bands at 1 k-point): 89 s on 16 vCPUs (Intel Xeon).", "Our DFT code, r²SCAN single point with band energies (20 atoms, 64 k-points, bands at 4 k-points): 43 s on 4 vCPUs (Intel Xeon).", "Our DFT code, r²SCAN DFPT Γ-point phonons, permittivity and Born charges with their ground state (20 atoms, 36 k-points, further k-points of its own for the field's response): 1.8 min on 16 vCPUs (Intel Xeon).", "pydefect, finite-size charge corrections, 21 runs: 1 to 3 s each on 4 vCPUs (AMD EPYC), summing to 43 s.", "Its runs, timed or not, include those on the perfect crystal, and any on an element, but not those behind its hull of competing phases."]}}